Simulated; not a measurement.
{"series": "On surfaces of GaF₃, a metal atom takes 2 acac in exchange for the surface's halide", "what_changes": "the face or the site", "about": "These values are gathered from the members' own records, and the series may have further members that aren't given here. A pair of members is compared in the methods that have both. The methods disagree on it if two put it in opposite orders, each by more than any stated margin, and it's otherwise too close to tell if one is within that margin. Signs are counted likewise. A percentage is null where the mean size is within the margin. Agreement between methods doesn't show that they're right.", "quantities": [{"quantity": "the energy to take up the last ligand from its acid, in eV", "methods_and_checks": ["A model of a step in thermal atomic layer etching. Materials and reagents are varied systematically, so this pair needn't be a known or workable etch. Each value is the energy of its equation's right side less the left, so a large positive one is a very unfavourable step. What isn't in square brackets is a gas. Each gas is the one written molecule, though some would condense or form dimers, as those of Al and Ga do strongly. Plane-wave PAW DFT, with no zero-point terms. Learned potentials proposed the structures, r²SCAN+rVV10 converged them, and any other method is a single point on those. RPBE has no dispersion term, so can put a state that dispersion binds, as it does a large adsorbed molecule, far too high. This sort missed our check against the temperatures at which chlorosilanes and TiCl₄ begin to etch fluoride powders, which tests only an order. Over 17 cases, the energy of an atom's whole removal from one flat face in r²SCAN+rVV10 put 28 of 38 like pairs (74%) in the measured order, where the mark was 75% and chance gives 50%. Those cases rest on seven slabs, and no other ligand or sort of surface was tested. With two or more ligands on the atom, one search alone can miss a far lower form. "], "members": [{"member": "GaF₃(01-12) at its fivefold site", "note": "[Ga with 1 acac] + Hacac → [Ga with 2 acac] + HF. acac is acetylacetonate. By a learned potential, the surface with 2 acac on its Ga atom and 2 F fewer is metastable by about 1.2 eV.", "r²SCAN+rVV10": 0.09, "HSE06-D3(BJ)": 0.3, "rev-vdW-DF2": 0.37, "RPBE": 1.9, "ωB97M-V": -0.06}, {"member": "GaF₃(01-12) at its sixfold site", "note": "[Ga with 1 acac] + Hacac → [Ga with 2 acac] + HF. acac is acetylacetonate. By a learned potential, the surface with 2 acac on its Ga atom and 2 F fewer is metastable by about 0.6 eV.", "r²SCAN+rVV10": -0.46, "HSE06-D3(BJ)": -0.24, "rev-vdW-DF2": -0.18, "RPBE": 1.35, "ωB97M-V": -0.57}, {"member": "GaF₃(01-12) with one added GaF₃ unit", "note": "[Ga with 1 acac] + Hacac → [Ga with 2 acac] + HF. acac is acetylacetonate.", "r²SCAN+rVV10": -0.76, "HSE06-D3(BJ)": -0.97, "rev-vdW-DF2": -0.83, "RPBE": -0.63, "ωB97M-V": -0.88}, {"member": "amorphous GaF₃", "note": "[Ga with 1 acac] + Hacac → [Ga with 2 acac] + HF. acac is acetylacetonate. By a learned potential, the surface with 2 acac on its Ga atom and 2 F fewer is metastable by about 0.3 eV. Its own record lists a doubt.", "r²SCAN+rVV10": -0.31, "HSE06-D3(BJ)": -0.16, "rev-vdW-DF2": -0.09, "RPBE": 1.16, "ωB97M-V": -0.38}], "agreement": {"margin": 0.03, "all methods but RPBE": {"on_each_member's_sign": {"agree": 3, "disagree": 1}, "on_each_pair's_order": {"agree": 6, "disagree": 0}}, "all methods": {"on_each_member's_sign": {"agree": 1, "disagree": 3}, "on_each_pair's_order": {"agree": 5, "disagree": 1}}, "HSE06-D3(BJ) against r²SCAN+rVV10": {"on_each_member's_sign": {"agree": 4, "disagree": 0}, "on_each_pair's_order": {"agree": 6, "disagree": 0}, "mean_difference": 0.0925, "mean_absolute_difference_as_percent_of_the_mean_size": 48.8, "mean_absolute_difference_in_changes_between_members_as_percent_of_their_mean_size": 50.0}, "rev-vdW-DF2 against r²SCAN+rVV10": {"on_each_member's_sign": {"agree": 4, "disagree": 0}, "on_each_pair's_order": {"agree": 6, "disagree": 0}, "mean_difference": 0.178, "mean_absolute_difference_as_percent_of_the_mean_size": 52.5, "mean_absolute_difference_in_changes_between_members_as_percent_of_their_mean_size": 41.1}, "ωB97M-V against r²SCAN+rVV10": {"on_each_member's_sign": {"agree": 3, "disagree": 1}, "on_each_pair's_order": {"agree": 6, "disagree": 0}, "mean_difference": -0.112, "mean_absolute_difference_as_percent_of_the_mean_size": 27.8, "mean_absolute_difference_in_changes_between_members_as_percent_of_their_mean_size": 9.3}, "RPBE against r²SCAN+rVV10": {"on_each_member's_sign": {"agree": 2, "disagree": 2}, "on_each_pair's_order": {"agree": 5, "disagree": 1}, "mean_difference": 1.3, "mean_absolute_difference_as_percent_of_the_mean_size": 322.2, "mean_absolute_difference_in_changes_between_members_as_percent_of_their_mean_size": 199.3}}}, {"quantity": "the energy for the atom to leave with its ligands, in eV", "methods_and_checks": ["A model of a step in thermal atomic layer etching. Materials and reagents are varied systematically, so this pair needn't be a known or workable etch. Each value is the energy of its equation's right side less the left, so a large positive one is a very unfavourable step. What isn't in square brackets is a gas. Each gas is the one written molecule, though some would condense or form dimers, as those of Al and Ga do strongly. Plane-wave PAW DFT, with no zero-point terms. Learned potentials proposed the structures, r²SCAN+rVV10 converged them, and any other method is a single point on those. RPBE has no dispersion term, so can put a state that dispersion binds, as it does a large adsorbed molecule, far too high. This sort missed our check against the temperatures at which chlorosilanes and TiCl₄ begin to etch fluoride powders, which tests only an order. Over 17 cases, the energy of an atom's whole removal from one flat face in r²SCAN+rVV10 put 28 of 38 like pairs (74%) in the measured order, where the mark was 75% and chance gives 50%. Those cases rest on seven slabs, and no other ligand or sort of surface was tested. With two or more ligands on the atom, one search alone can miss a far lower form. "], "members": [{"member": "GaF₃(01-12) at its fivefold site", "note": "[Ga with 2 acac] → [vacancy] + GaF(acac)₂. By a learned potential, the surface with 2 acac on its Ga atom and 2 F fewer is metastable by about 1.2 eV. In r²SCAN+rVV10 the vacancy can heal by 1.1 eV.", "r²SCAN+rVV10": 4.77, "HSE06-D3(BJ)": 4.04, "rev-vdW-DF2": 3.53, "RPBE": 0.11, "ωB97M-V": 4.76}, {"member": "GaF₃(01-12) at its sixfold site", "note": "[Ga with 2 acac] → [vacancy] + GaF(acac)₂. By a learned potential, the surface with 2 acac on its Ga atom and 2 F fewer is metastable by about 0.6 eV. In r²SCAN+rVV10 the vacancy can heal by 1.0 eV.", "r²SCAN+rVV10": 5.24, "HSE06-D3(BJ)": 4.45, "rev-vdW-DF2": 3.98, "RPBE": 0.43, "ωB97M-V": 5.1}, {"member": "GaF₃(01-12) with one added GaF₃ unit", "note": "[Ga with 2 acac] → [vacancy] + GaF(acac)₂.", "r²SCAN+rVV10": 3.53, "HSE06-D3(BJ)": 3.15, "rev-vdW-DF2": 2.83, "RPBE": 0.67, "ωB97M-V": 3.48}, {"member": "amorphous GaF₃", "note": "[Ga with 2 acac] → [vacancy] + GaF(acac)₂. By a learned potential, the surface with 2 acac on its Ga atom and 2 F fewer is metastable by about 0.3 eV. In r²SCAN+rVV10 the vacancy can heal by 0.1 eV. Its own record lists a doubt.", "r²SCAN+rVV10": 3.26, "HSE06-D3(BJ)": 2.83, "rev-vdW-DF2": 2.55, "RPBE": 0.38, "ωB97M-V": 3.22}], "agreement": {"margin": 0.03, "all methods but RPBE": {"on_each_member's_sign": {"agree": 4, "disagree": 0}, "on_each_pair's_order": {"agree": 6, "disagree": 0}}, "all methods": {"on_each_member's_sign": {"agree": 4, "disagree": 0}, "on_each_pair's_order": {"agree": 3, "disagree": 3}}, "HSE06-D3(BJ) against r²SCAN+rVV10": {"on_each_member's_sign": {"agree": 4, "disagree": 0}, "on_each_pair's_order": {"agree": 6, "disagree": 0}, "mean_difference": -0.582, "mean_absolute_difference_as_percent_of_the_mean_size": 13.9, "mean_absolute_difference_in_changes_between_members_as_percent_of_their_mean_size": 21.3}, "rev-vdW-DF2 against r²SCAN+rVV10": {"on_each_member's_sign": {"agree": 4, "disagree": 0}, "on_each_pair's_order": {"agree": 6, "disagree": 0}, "mean_difference": -0.977, "mean_absolute_difference_as_percent_of_the_mean_size": 23.3, "mean_absolute_difference_in_changes_between_members_as_percent_of_their_mean_size": 30.8}, "ωB97M-V against r²SCAN+rVV10": {"on_each_member's_sign": {"agree": 4, "disagree": 0}, "on_each_pair's_order": {"agree": 6, "disagree": 0}, "mean_difference": -0.06, "mean_absolute_difference_as_percent_of_the_mean_size": 1.4, "mean_absolute_difference_in_changes_between_members_as_percent_of_their_mean_size": 5.6}, "RPBE against r²SCAN+rVV10": {"on_each_member's_sign": {"agree": 4, "disagree": 0}, "on_each_pair's_order": {"agree": 3, "disagree": 3}, "mean_difference": -3.8, "mean_absolute_difference_as_percent_of_the_mean_size": 90.5, "mean_absolute_difference_in_changes_between_members_as_percent_of_their_mean_size": 106.3}}}, {"quantity": "the energy of the whole removal from this site, in eV", "methods_and_checks": ["A model of a step in thermal atomic layer etching. Materials and reagents are varied systematically, so this pair needn't be a known or workable etch. Each value is the energy of its equation's right side less the left, so a large positive one is a very unfavourable step. What isn't in square brackets is a gas. Each gas is the one written molecule, though some would condense or form dimers, as those of Al and Ga do strongly. Plane-wave PAW DFT, with no zero-point terms. Learned potentials proposed the structures, r²SCAN+rVV10 converged them, and any other method is a single point on those. RPBE has no dispersion term, so can put a state that dispersion binds, as it does a large adsorbed molecule, far too high. This sort missed our check against the temperatures at which chlorosilanes and TiCl₄ begin to etch fluoride powders, which tests only an order. Over 17 cases, the energy of an atom's whole removal from one flat face in r²SCAN+rVV10 put 28 of 38 like pairs (74%) in the measured order, where the mark was 75% and chance gives 50%. Those cases rest on seven slabs, and no other ligand or sort of surface was tested. With two or more ligands on the atom, one search alone can miss a far lower form. "], "members": [{"member": "GaF₃(01-12) at its fivefold site", "note": "[surface] + 2 Hacac → [vacancy] + GaF(acac)₂ + 2 HF. In r²SCAN+rVV10 the vacancy can heal by 1.1 eV.", "r²SCAN+rVV10": 3.63, "HSE06-D3(BJ)": 3.17, "rev-vdW-DF2": 2.89, "RPBE": 1.84, "ωB97M-V": 3.37}, {"member": "GaF₃(01-12) at its sixfold site", "note": "[surface] + 2 Hacac → [vacancy] + GaF(acac)₂ + 2 HF. In r²SCAN+rVV10 the vacancy can heal by 1.0 eV.", "r²SCAN+rVV10": 3.54, "HSE06-D3(BJ)": 3.05, "rev-vdW-DF2": 2.79, "RPBE": 1.61, "ωB97M-V": 3.21}, {"member": "GaF₃(01-12) with one added GaF₃ unit", "note": "[surface] + 2 Hacac → [vacancy] + GaF(acac)₂ + 2 HF.", "r²SCAN+rVV10": 1.87, "HSE06-D3(BJ)": 1.43, "rev-vdW-DF2": 1.32, "RPBE": 0.5, "ωB97M-V": 1.62}, {"member": "amorphous GaF₃", "note": "[surface] + 2 Hacac → [vacancy] + GaF(acac)₂ + 2 HF. In r²SCAN+rVV10 the vacancy can heal by 0.1 eV. Its own record lists a doubt.", "r²SCAN+rVV10": 1.97, "HSE06-D3(BJ)": 1.72, "rev-vdW-DF2": 1.62, "RPBE": 1.24, "ωB97M-V": 1.8}], "agreement": {"margin": 0.03, "all methods but RPBE": {"on_each_member's_sign": {"agree": 4, "disagree": 0}, "on_each_pair's_order": {"agree": 6, "disagree": 0}}, "all methods": {"on_each_member's_sign": {"agree": 4, "disagree": 0}, "on_each_pair's_order": {"agree": 6, "disagree": 0}}, "HSE06-D3(BJ) against r²SCAN+rVV10": {"on_each_member's_sign": {"agree": 4, "disagree": 0}, "on_each_pair's_order": {"agree": 6, "disagree": 0}, "mean_difference": -0.41, "mean_absolute_difference_as_percent_of_the_mean_size": 14.9, "mean_absolute_difference_in_changes_between_members_as_percent_of_their_mean_size": 10.8}, "rev-vdW-DF2 against r²SCAN+rVV10": {"on_each_member's_sign": {"agree": 4, "disagree": 0}, "on_each_pair's_order": {"agree": 6, "disagree": 0}, "mean_difference": -0.597, "mean_absolute_difference_as_percent_of_the_mean_size": 21.7, "mean_absolute_difference_in_changes_between_members_as_percent_of_their_mean_size": 20.3}, "ωB97M-V against r²SCAN+rVV10": {"on_each_member's_sign": {"agree": 4, "disagree": 0}, "on_each_pair's_order": {"agree": 6, "disagree": 0}, "mean_difference": -0.252, "mean_absolute_difference_as_percent_of_the_mean_size": 9.2, "mean_absolute_difference_in_changes_between_members_as_percent_of_their_mean_size": 7.2}, "RPBE against r²SCAN+rVV10": {"on_each_member's_sign": {"agree": 4, "disagree": 0}, "on_each_pair's_order": {"agree": 6, "disagree": 0}, "mean_difference": -1.46, "mean_absolute_difference_as_percent_of_the_mean_size": 52.9, "mean_absolute_difference_in_changes_between_members_as_percent_of_their_mean_size": 58.7}}}, {"quantity": "the energy to take up the last ligand from another reagent, in eV", "methods_and_checks": ["A model of a step in thermal atomic layer etching. Materials and reagents are varied systematically, so this pair needn't be a known or workable etch. Each value is the energy of its equation's right side less the left, so a large positive one is a very unfavourable step. What isn't in square brackets is a gas. Each gas is the one written molecule, though some would condense or form dimers, as those of Al and Ga do strongly. Plane-wave PAW DFT, with no zero-point terms. Learned potentials proposed the structures, r²SCAN+rVV10 converged them, and any other method is a single point on those. RPBE has no dispersion term, so can put a state that dispersion binds, as it does a large adsorbed molecule, far too high. This sort missed our check against the temperatures at which chlorosilanes and TiCl₄ begin to etch fluoride powders, which tests only an order. Over 17 cases, the energy of an atom's whole removal from one flat face in r²SCAN+rVV10 put 28 of 38 like pairs (74%) in the measured order, where the mark was 75% and chance gives 50%. Those cases rest on seven slabs, and no other ligand or sort of surface was tested. With two or more ligands on the atom, one search alone can miss a far lower form. "], "members": [{"member": "GaF₃(01-12) at its fivefold site", "note": "[Ga with 1 acac] + Sn(acac)₂ → [Ga with 2 acac] + SnF(acac). By a learned potential, the surface with 2 acac on its Ga atom and 2 F fewer is metastable by about 1.2 eV.", "r²SCAN+rVV10": -0.14, "HSE06-D3(BJ)": 0.07, "rev-vdW-DF2": 0.11, "RPBE": 1.33, "ωB97M-V": -0.21}, {"member": "GaF₃(01-12) at its sixfold site", "note": "[Ga with 1 acac] + Sn(acac)₂ → [Ga with 2 acac] + SnF(acac). By a learned potential, the surface with 2 acac on its Ga atom and 2 F fewer is metastable by about 0.6 eV.", "r²SCAN+rVV10": -0.69, "HSE06-D3(BJ)": -0.47, "rev-vdW-DF2": -0.44, "RPBE": 0.78, "ωB97M-V": -0.72}, {"member": "GaF₃(01-12) with one added GaF₃ unit", "note": "[Ga with 1 acac] + Sn(acac)₂ → [Ga with 2 acac] + SnF(acac).", "r²SCAN+rVV10": -0.98, "HSE06-D3(BJ)": -1.2, "rev-vdW-DF2": -1.1, "RPBE": -1.2, "ωB97M-V": -1.02}, {"member": "amorphous GaF₃", "note": "[Ga with 1 acac] + Sn(acac)₂ → [Ga with 2 acac] + SnF(acac). By a learned potential, the surface with 2 acac on its Ga atom and 2 F fewer is metastable by about 0.3 eV. Its own record lists a doubt.", "r²SCAN+rVV10": -0.54, "HSE06-D3(BJ)": -0.39, "rev-vdW-DF2": -0.35, "RPBE": 0.59, "ωB97M-V": -0.52}], "agreement": {"margin": 0.03, "all methods but RPBE": {"on_each_member's_sign": {"agree": 3, "disagree": 1}, "on_each_pair's_order": {"agree": 6, "disagree": 0}}, "all methods": {"on_each_member's_sign": {"agree": 1, "disagree": 3}, "on_each_pair's_order": {"agree": 5, "disagree": 1}}, "HSE06-D3(BJ) against r²SCAN+rVV10": {"on_each_member's_sign": {"agree": 3, "disagree": 1}, "on_each_pair's_order": {"agree": 6, "disagree": 0}, "mean_difference": 0.09, "mean_absolute_difference_as_percent_of_the_mean_size": 34.0, "mean_absolute_difference_in_changes_between_members_as_percent_of_their_mean_size": 51.7}, "rev-vdW-DF2 against r²SCAN+rVV10": {"on_each_member's_sign": {"agree": 3, "disagree": 1}, "on_each_pair's_order": {"agree": 6, "disagree": 0}, "mean_difference": 0.142, "mean_absolute_difference_as_percent_of_the_mean_size": 34.5, "mean_absolute_difference_in_changes_between_members_as_percent_of_their_mean_size": 43.8}, "ωB97M-V against r²SCAN+rVV10": {"on_each_member's_sign": {"agree": 4, "disagree": 0}, "on_each_pair's_order": {"agree": 6, "disagree": 0}, "mean_difference": -0.03, "mean_absolute_difference_as_percent_of_the_mean_size": 6.8, "mean_absolute_difference_in_changes_between_members_as_percent_of_their_mean_size": 10.5}, "RPBE against r²SCAN+rVV10": {"on_each_member's_sign": {"agree": 1, "disagree": 3}, "on_each_pair's_order": {"agree": 5, "disagree": 1}, "mean_difference": 0.963, "mean_absolute_difference_as_percent_of_the_mean_size": 182.6, "mean_absolute_difference_in_changes_between_members_as_percent_of_their_mean_size": 202.6}}}, {"quantity": "the energy of the whole removal from this site by that reagent, in eV", "methods_and_checks": ["A model of a step in thermal atomic layer etching. Materials and reagents are varied systematically, so this pair needn't be a known or workable etch. Each value is the energy of its equation's right side less the left, so a large positive one is a very unfavourable step. What isn't in square brackets is a gas. Each gas is the one written molecule, though some would condense or form dimers, as those of Al and Ga do strongly. Plane-wave PAW DFT, with no zero-point terms. Learned potentials proposed the structures, r²SCAN+rVV10 converged them, and any other method is a single point on those. RPBE has no dispersion term, so can put a state that dispersion binds, as it does a large adsorbed molecule, far too high. This sort missed our check against the temperatures at which chlorosilanes and TiCl₄ begin to etch fluoride powders, which tests only an order. Over 17 cases, the energy of an atom's whole removal from one flat face in r²SCAN+rVV10 put 28 of 38 like pairs (74%) in the measured order, where the mark was 75% and chance gives 50%. Those cases rest on seven slabs, and no other ligand or sort of surface was tested. With two or more ligands on the atom, one search alone can miss a far lower form. "], "members": [{"member": "GaF₃(01-12) at its fivefold site", "note": "[surface] + 2 Sn(acac)₂ → [vacancy] + GaF(acac)₂ + 2 SnF(acac). In r²SCAN+rVV10 the vacancy can heal by 1.1 eV.", "r²SCAN+rVV10": 3.17, "HSE06-D3(BJ)": 2.71, "rev-vdW-DF2": 2.37, "RPBE": 0.7, "ωB97M-V": 3.07}, {"member": "GaF₃(01-12) at its sixfold site", "note": "[surface] + 2 Sn(acac)₂ → [vacancy] + GaF(acac)₂ + 2 SnF(acac). In r²SCAN+rVV10 the vacancy can heal by 1.0 eV.", "r²SCAN+rVV10": 3.08, "HSE06-D3(BJ)": 2.59, "rev-vdW-DF2": 2.26, "RPBE": 0.48, "ωB97M-V": 2.91}, {"member": "GaF₃(01-12) with one added GaF₃ unit", "note": "[surface] + 2 Sn(acac)₂ → [vacancy] + GaF(acac)₂ + 2 SnF(acac).", "r²SCAN+rVV10": 1.42, "HSE06-D3(BJ)": 0.97, "rev-vdW-DF2": 0.79, "RPBE": -0.63, "ωB97M-V": 1.33}, {"member": "amorphous GaF₃", "note": "[surface] + 2 Sn(acac)₂ → [vacancy] + GaF(acac)₂ + 2 SnF(acac). In r²SCAN+rVV10 the vacancy can heal by 0.1 eV. Its own record lists a doubt.", "r²SCAN+rVV10": 1.52, "HSE06-D3(BJ)": 1.26, "rev-vdW-DF2": 1.09, "RPBE": 0.11, "ωB97M-V": 1.51}], "agreement": {"margin": 0.03, "all methods but RPBE": {"on_each_member's_sign": {"agree": 4, "disagree": 0}, "on_each_pair's_order": {"agree": 6, "disagree": 0}}, "all methods": {"on_each_member's_sign": {"agree": 3, "disagree": 1}, "on_each_pair's_order": {"agree": 6, "disagree": 0}}, "HSE06-D3(BJ) against r²SCAN+rVV10": {"on_each_member's_sign": {"agree": 4, "disagree": 0}, "on_each_pair's_order": {"agree": 6, "disagree": 0}, "mean_difference": -0.415, "mean_absolute_difference_as_percent_of_the_mean_size": 18.1, "mean_absolute_difference_in_changes_between_members_as_percent_of_their_mean_size": 10.3}, "rev-vdW-DF2 against r²SCAN+rVV10": {"on_each_member's_sign": {"agree": 4, "disagree": 0}, "on_each_pair's_order": {"agree": 6, "disagree": 0}, "mean_difference": -0.67, "mean_absolute_difference_as_percent_of_the_mean_size": 29.2, "mean_absolute_difference_in_changes_between_members_as_percent_of_their_mean_size": 19.7}, "ωB97M-V against r²SCAN+rVV10": {"on_each_member's_sign": {"agree": 4, "disagree": 0}, "on_each_pair's_order": {"agree": 6, "disagree": 0}, "mean_difference": -0.0925, "mean_absolute_difference_as_percent_of_the_mean_size": 4.0, "mean_absolute_difference_in_changes_between_members_as_percent_of_their_mean_size": 7.2}, "RPBE against r²SCAN+rVV10": {"on_each_member's_sign": {"agree": 3, "disagree": 1}, "on_each_pair's_order": {"agree": 6, "disagree": 0}, "mean_difference": -2.13, "mean_absolute_difference_as_percent_of_the_mean_size": 92.8, "mean_absolute_difference_in_changes_between_members_as_percent_of_their_mean_size": 58.6}}}]}